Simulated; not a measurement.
{"formula": "CaPt5", "space_group": "P6/mmm", "property": "phonon-limited electrical resistivity", "method": {"name": "Harmonic phonons and their coupling to the electrons by linear response in r²SCAN, without spin–orbit coupling, and then the Boltzmann equation, whose result our own script scales to the converged plasma energy", "program": "dft", "known_error": "In our tests it gave 0.35 to 1.6 times the measured resistivities of 37 compounds, and typically 0.85 times."}, "notes": ["The mesh of phonons stands for a supercell 13 Å wide. The electrons' smearing of 0.4 eV, with which the phonons were calculated, can hide a weak charge-density wave. For the sums over the Fermi surface, the phonons and their coupling were interpolated onto a much denser mesh.", "The resistivity that is given without an axis is the inverse of the conductivity's mean over directions, the mean free path is a mean too, and the plasma energy a root mean square.", "Spin–orbit coupling is left out, which may matter with Pt.", "In our tests on 20 superconductors, λ in r²SCAN was typically 1.5 times the value inferred from experiment."], "caution": "Some of these results are doubtful; see the notes after them.", "structure": {"cell": {"a": 5.352, "c": 4.385}, "sites": [["Ca", "1a", 0, 0, 0], ["Pt", "2c", "1/3", "2/3", 0], ["Pt", "3g", 0.5, 0, 0.5]], "relaxed_in": "r²SCAN", "starting_structure": "a calculated one from the Materials Project"}, "values": {"resistivity_300K_microohm_cm": 17, "resistivity_by_axis_300K_microohm_cm": {"a": 21, "c": 13}, "resistivity_rise_300K_percent_per_K": 0.34, "resistivity_77K_microohm_cm": 3.6, "resistivity_of_8nm_wire_along_best_of_three_axes_300K_microohm_cm": 18, "current_weighted_mean_free_path_300K_nm": 7.4, "drude_lifetime_300K_fs": 11, "electronic_thermal_conductivity_by_wiedemann_franz_300K_W_per_m_K": 42, "plasma_energy_eV": 5.1, "plasma_energy_by_axis_eV": {"a": 4.7, "c": 5.8}, "root_mean_square_fermi_speed_1e6_m_per_s": 0.6, "states_of_both_spins_at_fermi_level_per_eV_per_atom": 0.5, "electron_phonon_coupling_lambda": 0.36, "transport_electron_phonon_coupling": 0.4, "phonon_energy_below_which_half_of_the_transport_coupling_lies_meV": 9.6, "phonon_energy_below_which_half_of_the_resistivity_at_77K_lies_meV": 9.0}, "ground_state": {"method": "r²SCAN", "program": "dft", "energy_above_hull_meV_per_atom": 0, "magnetic_order": "none"}, "notes_on_the_results": {"notes": ["A separate calculation in PBEsol, with spin–orbit coupling, found an imaginary harmonic phonon, of 1.1i meV. That instability is slight enough to be an error of the meshes or the functional, but it makes these values less sure.", "In μΩ cm, the resistivity is 1207 times the transport coupling, λ_tr, over the square of the plasma energy in eV, times 0.98 for how fully 300 K excites the phonons, and times 0.97 for the rest: the current favours the states that scatter least, and the bands change within kT of the Fermi level. The rise with temperature and the value at 77 K are by Ziman's formula, which at 77 K lay 10 to 80% above the full Boltzmann equation in our tests.", "The wire is a square one along c, the best of three directions at right angles, whose walls scatter every electron diffusely. Wires in other directions may differ: in our two tests on cubic metals, they gave up to 7% more in NiAl, and about twice as much in ReO₃.", "The mean free path isn't scaled to the converged plasma energy, and its convergence with the mesh for the Fermi surface wasn't checked. With an eighth of the points on the mesh for the Fermi surface, the resistivity comes out 3% higher, and changes by up to 6% along single directions, and the wire's differs by 2%. The density of states on the mesh for the Fermi surface is 5% below the converged one, so λ is probably about as much too low. The figure that is given for the states at the Fermi level is the converged one, and not the mesh's. The phonons' own mesh wasn't refined. The phonons were calculated directly at none of the wavevectors that would double the primitive cell, so an instability there could be missed."]}, "run_times": {"this_property": ["r²SCAN single point, 2 runs (6 atoms): 10 s (150 k-points) and 12 s (891 k-points) on 4 vCPUs (AMD EPYC).", "r²SCAN relaxation, 2 runs (6 atoms, 4 steps): 15 s (441 k-points) and 19 s (891 k-points) on 4 vCPUs (AMD EPYC).", "r²SCAN DFPT electron–phonon coupling with its ground state, Boltzmann resistivity and Eliashberg equations (6 atoms, 9×9×9 k-mesh, 3×3×3 q-mesh, 20×20×20 fine k- and q-mesh): 34 min on 60 vCPUs (AMD EPYC).", "Together these used 34 vCPU-hours."]}}